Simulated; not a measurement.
{"formula": "CsAgPb2Cl7", "space_group": "I-4m2", "property": "Bader charges", "method": {"name": "r²SCAN+rVV10, with Bader's analysis of the density", "program": "our DFT code", "known_error": "In our tests on over 100 crystals, our DFT code's and VASP's mean charges of an element differed by 0.01 e in the median, and by about 0.3 e at most, in perchlorates, where our DFT code's match a calculation with all the electrons."}, "notes": ["Sites are numbered by element in the order of the structure's list, and are given only where an element's atoms differ by 0.05 e or more.", "A Bader charge is not an oxidation state: in a salt it's usually smaller, and in an alloy it also counts how the atoms share the space.", "Our own script averages the atoms' charges, and gives any maximum of the density on a bond between two like atoms of a non-metal or metalloid to those atoms.", "Electrons between the atoms, as in an electride, count as an atom's unless the density has a maximum there.", "The values leave out spin–orbit coupling."], "caution": "The crystal's structure or ground state is in some doubt; see the notes after the results.", "structure": {"cell": {"a": 5.466, "c": 21.901}, "sites": [["Cs", "2a", 0, 0, 0], ["Ag", "2c", 0, 0.5, 0.25], ["Pb", "4e", 0, 0, 0.3707], ["Cl", "2b", 0, 0, 0.5], ["Cl", "4e", 0, 0, 0.2459], ["Cl", "4f", 0, 0.5, 0.1217], ["Cl", "4f", 0, 0.5, 0.6131]], "relaxed_in": "r²SCAN+rVV10", "starting_structure": "a calculated one from the Alexandria database"}, "values": {"mean_charges_e": {"Cs": 0.89, "Ag": 0.69, "Pb": 1.4, "Cl": -0.62}, "charges_of_unlike_sites_e": {"Cl1": -0.71, "Cl2": -0.55, "Cl3": -0.63, "Cl4": -0.64}, "mean_basin_volumes_Å3": {"Cs": 39.4, "Ag": 19.2, "Pb": 21.3, "Cl": 32.0}}, "ground_state": {"method": "r²SCAN+rVV10", "program": "our DFT code", "energy_above_hull_meV_per_atom": 109, "magnetic_order": "none"}, "notes_on_the_results": {"notes": ["The remaining notes are on the crystal's structure and ground state.", "The ground state's Fermi level lies about 0.8 eV below a gap of about 2.6 eV, with 1 hole between them for every 11 atoms.", "In our runs, under 1% of the halogen-rich crystals that began from a measured structure were metals without moments. So the real crystal may distort, split its valences or take moments, and have a gap, though HSE06 seldom opened one in such a metal's own structure."]}, "run_times": {"this_property": ["Our DFT code, r²SCAN+rVV10 single point with Bader charges (11 atoms, 392 k-points): 21 s on 16 vCPUs (Intel Xeon)."]}}